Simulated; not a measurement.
{"title": "the first reaction of H• near the Si–Si back bond of (*Si)₃SiH, on Si(111), with one H on each top Si atom", "sort": "an etchant's first reaction at a bond", "process": "chemical etching, by neutral molecules or atoms in a vacuum, with no ions, light or solvent", "equation": "the surface + H(g) → H (on its neighbour Si43), with none of the surface's bonds parted", "notation": "A star marks an atom that is bound to the rest of the solid, a dot a dangling bond, and (g) one molecule or atom in the gas.", "surface": "Si(111), with one H on each top Si atom.", "molecules": ["H, hydrogen atom"], "method": {"slab": "The slab was cut from the bulk crystal, with 3 bilayers and an H-capped back. The lowest bilayer and its H are held. For this record DFT relaxed all but the 27 held atoms of the slab's 72 (Si₅₄H₁₈), in a periodic cell of 11.53 by 11.53 Å at 120° (1.15 nm²) that is 25 Å high.", "dft": "Plane-wave PAW DFT, with a cutoff of 510 eV (around which the plane waves fade out), a 2×2 mesh of k-points shifted from Γ by 0.5 and 0.5 of a step, Gaussian smearing of 0.01 eV and a dipole correction. Each gas is one molecule in a box, at the same cutoff. Structures were converged on r²SCAN+rVV10's own forces, to 0.03 eV/Å unless a doubt says otherwise, by our optimiser, in which a learned potential only chooses the next point. Each energy is then a single point with a search for lower electronic states, magnetic ones included. The values in HSE06-D3(BJ), rev-vdW-DF2 and RPBE are such single points on r²SCAN+rVV10's structures, and not those methods' own minima or saddles. RPBE has no dispersion term, so can put a state that dispersion binds, as it does a large adsorbed molecule, far too high.", "search": "Paths were searched with the potential PET-MAD (PET-MAD-S 1.6, learned from r²SCAN without spin), with D3(BJ) added. From 4 choices of reacting atoms it relaxed 80 poses with the bonds half made, tried to climb from 3 of them to saddles, and drove the bonds from 10 other starts, and found 5 paths, repeats included. The choices were of these sorts: at the reacting atom; at its neighbour. One of the lowest paths was then tried in DFT. A lower path, or another reaction altogether, may exist. Any barrier between the gas and the path's start wasn't searched for in DFT. Beside those counts, a second search from 23 new starts, with another learned potential, offered DFT one further path. Paths that begin after some other reaction were refused.", "clusters": "A value “on a cluster” is the slab's in HSE06-D3(BJ), plus the named method's less HSE06-D3(BJ)'s on H13Si5, which is cut from each structure around the reacting atoms, with H on its 9 cut bonds. A gas is its own cluster. Those runs are the DFT code's, all-electron and scalar-relativistic, with the functionals in x2c-TZVPPall with added diffuse functions, and with no counterpoise correction. CCSD(T) is on restricted Hartree–Fock orbitals, with a frozen core and frozen natural orbitals, in x2c-TZVPPall, and MP2 adds the step to x2c-QZVPPall with diffuse functions, without extrapolating. Whatever the cluster leaves out, such as most of a molecule's binding by dispersion, stays the hybrid's. As a test of the cut, the change from r²SCAN+rVV10 to HSE06-D3(BJ) in the reaction energy differs by 0.01 eV between cluster and slab, or 3% of that value.", "zero_point_terms": "They are harmonic, from the vibrations of 9 atoms at and around the reacting bonds, with all the others held.", "warnings": "The optimiser's points go through the program's interface for dynamics, which can warn of a trajectory's energy whenever the search jumps to an unrelated structure. A real change of electronic state at a given structure shows against its single point, and is then listed as a doubt."}, "known_errors": ["For five abstractions of H from silanes and germane by H or Br atoms in the gas, whose measured activation energies are 0.03 to 0.22 eV, r²SCAN+rVV10 and HSE06-D3(BJ) gave no barrier, and CCSD(T) on r²SCAN+rVV10's paths was 67% too low, so all missed our mark. The highest step of one atom's removal didn't predict the measured activation energies of eight whole etches of Si and SiO₂, and missed our mark. Three of those, all by halogens or their atoms, had a stage for which no path to a stable product was found, and the other five were off by 0.8 eV on average (about 80%).", "In a random 44 steps with a whole barrier, a harder search from another seed moved that by a mean 0.04 eV (3%), and lowered no highest saddle by over 0.05 eV, but in two it found only a barrier 0.3 or 0.5 eV (5 or 48%) higher. Of eight with a partial or stray path, it lowered one by 1.05 eV (75% of those barriers' mean). Of 11 with no barrier, it gave a saddle in one. ", "Energies are electronic ones, extrapolated to no smearing, with no zero-point, thermal or entropy terms and no spin–orbit coupling. They hold for this slab and coverage, and the slab's size wasn't varied for this case.", "Only this bond was searched, so the etchant may react more easily at another. "], "doubts": ["Semilocal DFT spreads an unpaired electron too widely, which usually lowers a radical's barriers, and can remove them."], "reacting_bonds": {"mechanism_searched": "A search for the cleavage of just this bond found no path from the whole etchant and surface. So this one asked only for the radical's binding to either of its atoms, and the equation tells what followed. A further try then did find a path for that cleavage, which has a record of its own.", "how_the_search_began": "at its neighbour", "bonds_to_form": ["Si43–H73"]}, "outcome": "No barrier was found along this path. DFT followed it downhill to the reacted state. It starts 0.09 eV below the reactants apart, with the gas's nearest atom 2.4 Å from one of the surface's.", "values": [{"quantity": "barrier from the path's start to its end", "definition": "No saddle was found, in r²SCAN+rVV10. The other methods didn't test that.", "eV": {"r²SCAN+rVV10": 0.0}}, {"quantity": "reaction energy", "definition": "The energy of the path's end less that of the reactants apart. It's negative where the step releases energy. The product is the minimum in which this path ends, and may not be the lowest.", "eV": {"r²SCAN+rVV10": -0.49, "CCSD(T) on a cluster": -0.19, "HSE06-D3(BJ)": -0.33, "rev-vdW-DF2": -0.59, "RPBE": -0.35, "ωB97M-V on a cluster": -0.23}, "agreement": "The slab's 3 methods with dispersion agree on the sign, and span 0.26 eV, or 53% of r²SCAN+rVV10's value. RPBE, without dispersion, has the same sign as r²SCAN+rVV10.", "zero_point_term_to_add_eV": {"r²SCAN+rVV10": 0.13}}], "states": {"about": "All of these are r²SCAN+rVV10's, unless a key names another method. An atom's number is its place in the cell, and a bonded neighbour is any atom within about 1.3 times the sum of the covalent radii, which at a saddle can be a mere contact. Energies count from the surface before the step, with any arriving gas far away. Stiff vibrations are the harmonic ones above 1300 cm⁻¹, of the atoms around the reacting bonds alone. Bader's charges are left out where their basins were doubtful, and on a slab with covalent bonds between like atoms, where their signs can mislead. Löwdin's are on another scale, and are too positive by the electrons that their orbitals miss, as their mean shows. Atoms' moments are Hirshfeld's. A slab's gap and edges are those of the whole thin slab at its k-points, surface states and underside included, so they aren't the material's own. Those points omit Γ, so they can overstate even the slab's gap, and serve only to compare states. The dipole is the whole cell's, and is positive where its positive end is on top.", "in_order": [{"state": "the surface before the step", "is": "a minimum", "stiff_vibrations_per_cm": [2144, 2144, 2148], "bonded_neighbours_Å": {"Si43": "Si52 2.35, Si47 2.35, Si46 2.35, Si28 2.35"}, "loewdin_charges_e": {"Si43": 0.02, "mean of all atoms": 0.04}, "gap_eV": {"r²SCAN+rVV10": 1.42, "HSE06-D3(BJ)": 1.85}, "band_edges_from_the_vacuum_eV": {"r²SCAN+rVV10": {"highest_filled": -5.04, "lowest_empty": -3.62}, "HSE06-D3(BJ)": {"highest_filled": -5.27, "lowest_empty": -3.42}}, "dipole_e_Å": 0.0}, {"state": "the arriving gas", "is": "an atom of H", "bonded_neighbours_Å": {"H73": "none"}, "loewdin_charges_e": {"H73": 0.0, "mean of all atoms": 0.0}, "moments_muB": {"molecule": 1.0, "H73": 1.0}}, {"state": "the path's start", "is": "no minimum, but the point from which DFT's free relaxation began, as the potential's search placed it", "energy_eV": -0.09, "lengths_Å": {"Si43–H73": 3.16}}, {"state": "the path's end", "is": "a minimum", "energy_eV": -0.49, "lengths_Å": {"Si43–H73": 1.59}, "stiff_vibrations_per_cm": [1547, 2147, 2147, 2149], "bonded_neighbours_Å": {"Si43": "H73 1.59, Si52 2.36, Si47 2.36, Si46 2.36, Si28 2.61", "H73": "Si43 1.59"}, "loewdin_charges_e": {"Si43": -0.01, "H73": -0.01, "mean of all atoms": 0.04}, "moments_muB": {"cell": 1.0, "Si28": 0.22, "H73": 0.21, "Si43": 0.11}, "gap_eV": {"r²SCAN+rVV10": 0.68, "HSE06-D3(BJ)": 1.0}, "dipole_e_Å": -0.03}]}, "structures": {"about": "Positions in Å of the reacting groups and the atoms that hold them, with the vacuum along +z. The minima and saddles are r²SCAN+rVV10's. The slab is periodic in its plane, so two bonded atoms may be printed a cell apart.", "the path's start": "Si28 1.92 5.55 11.42; Si43 1.92 5.55 13.78; Si46 3.85 4.44 14.53; Si47 1.92 7.77 14.53; Si52 0.00 4.44 14.53; H73 1.93 5.53 16.94", "the path's end": "Si28 1.92 5.55 11.50; Si43 1.92 5.55 14.11; Si46 3.93 4.39 14.55; Si47 1.92 7.86 14.56; Si52 -0.08 4.39 14.56; H73 1.93 5.55 15.70"}, "run_times": ["search for the step's paths with the learned potential PET-MAD and D3(BJ), 2 runs (73 atoms): 240 to 1,376 s each on 16 vCPUs (AMD EPYC).", "starts for a second search with the learned potential PET-MAD and D3(BJ), 2 runs (73 atoms): 63 to 76 s each on 8 vCPUs (AMD EPYC, Intel Xeon).", "searches for saddles and their ends with a learned potential, and not DFT, 2 runs (73 atoms): 21 to 28 s each on one shared H100.", "single points on a second search's paths with the learned potential PET-MAD and D3(BJ), 2 runs (73 atoms): 27 to 67 s each on 4 vCPUs (AMD EPYC).", "r²SCAN+rVV10 relaxation, with the learned potential PET-MAD choosing the steps, 6 runs (72 to 73 atoms): 25 to 288 s each on 16 vCPUs (AMD EPYC, Intel Xeon).", "r²SCAN+rVV10 single point, with a search for lower electronic states, 10 runs (72 to 73 atoms): 48 to 291 s each on 16 vCPUs (AMD EPYC, AMD EPYC 9755, Intel Xeon).", "r²SCAN+rVV10 relaxation of a molecule in the DFT code, with the learned potential PET-MAD choosing the steps (1 atoms): 36 s on 8 vCPUs (AMD EPYC).", "r²SCAN+rVV10 single point of a molecule in the DFT code, with a search for lower electronic states (1 atoms): 39 s on 8 vCPUs (AMD EPYC).", "r²SCAN+rVV10 search for saddles and their ends in the DFT code, with the learned potential PET-MAD choosing the steps, 2 runs (73 atoms): 206 to 2,415 s each on 16 vCPUs (AMD EPYC).", "search for the lowest product with the learned potential PET-MAD and D3(BJ) (73 atoms): 223 s on 16 vCPUs (AMD EPYC).", "rev-vdW-DF2 single point of a molecule in the DFT code, with a search for lower electronic states (1 atoms): 11 s on 8 vCPUs (AMD EPYC).", "RPBE single point of a molecule in the DFT code, with a search for lower electronic states (1 atoms): 8 s on 8 vCPUs (AMD EPYC).", "HSE06-D3(BJ) single point of a molecule in the DFT code, with a search for lower electronic states (1 atoms): 8 s on 8 vCPUs (AMD EPYC).", "rev-vdW-DF2 single point, with a search for lower electronic states, 4 runs (72 to 73 atoms): 28 to 57 s each on 16 vCPUs (AMD EPYC).", "RPBE single point, with a search for lower electronic states, 4 runs (72 to 73 atoms): 20 to 53 s each on 16 vCPUs (AMD EPYC).", "HSE06-D3(BJ) single point, with a search for lower electronic states, 3 runs (72 to 73 atoms): 13 to 17 s each on one H200.", "r²SCAN+rVV10 force constants by finite differences in the DFT code, 5 runs (72 to 73 atoms): 236 to 1,091 s each on 16 vCPUs (AMD EPYC, Intel Xeon).", "r²SCAN+rVV10 force constants by finite differences in the DFT code (1 atoms): 29 s on 8 vCPUs (AMD EPYC).", "single points of a molecule or a capped cluster in HSE06-D3(BJ), ωB97M-V, r²SCAN+rVV10, in a triple-zeta basis, in the DFT code, 5 runs (1 to 24 atoms): 4 to 137 s each on 8 vCPUs (AMD EPYC, Intel Xeon).", "CCSD(T) of a molecule or a capped cluster in a triple-zeta basis, with MP2 in a quadruple-zeta one, in the DFT code, 3 runs (1 to 18 atoms): 3 to 467 s each on 8 vCPUs (AMD EPYC).", "search for open lines to the bond with the learned potential PET-MAD and D3(BJ) (73 atoms): 209 s on 16 vCPUs (AMD EPYC).", "r²SCAN+rVV10 search for a direct attack in the DFT code, with the learned potential PET-MAD choosing the steps, 5 runs (73 atoms): 222 to 1,171 s each on 16 vCPUs (AMD EPYC, Intel Xeon).", "first guesses at the step's saddles with the learned potential PET-MAD and D3(BJ) (73 atoms): 126 s on 16 vCPUs (AMD EPYC).", "relaxations with a learned potential, and not DFT (73 atoms): 10 s on one shared H100.", "checks of the proposed structures with the learned potential PET-MAD and D3(BJ) (73 atoms): 28 s on 8 vCPUs (AMD EPYC).", "search for an intact product with the learned potential PET-MAD and D3(BJ) (73 atoms): 243 s on 16 vCPUs (AMD EPYC).", "HSE06-D3(BJ) single point, with a search for lower electronic states (73 atoms): 208 s on 16 vCPUs (AMD EPYC).", "CCSD(T) of a molecule or a capped cluster in a triple-zeta basis, with MP2 in a quadruple-zeta one, in the DFT code, 2 runs (23 to 24 atoms): 196 to 685 s each on 16 vCPUs (AMD EPYC, Intel Xeon)."]}